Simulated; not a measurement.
{"formula": "ZnInGaSe4", "space_group": "I-4", "property": "spin–orbit splittings at the band edges", "method": {"name": "r²SCAN with spin–orbit coupling", "program": "dft", "known_error": "In our tests on 11 semiconductors with no atom heavier than tellurium, r²SCAN's split-off energies were typically 5% under the measured ones (in Carrier and Wei, arXiv:cond-mat/0403409), while its gaps are usually too narrow, and its spin splittings have had only one test against measurement (Sakano et al., arXiv:1205.3005)."}, "notes": ["The bands, and so the gap, were made self-consistent with spin–orbit coupling, with no atom moved.", "The remaining notes are on the crystal's structure and ground state.", "The gap in r²SCAN+rVV10 is typically 20 to 30% too narrow, by our tests."], "structure": {"cell": {"a": 5.556, "c": 11.401}, "sites": [["Zn", "2a", 0, 0, 0], ["In", "2c", 0, 0.5, 0.25], ["Ga", "2b", 0, 0, 0.5], ["Se", "8g", 0.2193, 0.2733, 0.6261]], "relaxed_in": "r²SCAN+rVV10", "starting_structure": "a calculated one, made by putting other elements into a structure from the Materials Project or the Crystallography Open Database and relaxing it with the learned potential PET-OMat"}, "values": {"r²SCAN_gap_without_the_coupling_eV": 1.74, "r²SCAN_gap_with_the_coupling_eV": 1.62, "valence_top_at": "Γ", "conduction_bottom_at": "Γ", "valence_split_off_energy_eV": 0.37, "valence_spin_splitting_meV": 0, "valence_spin_splitting_coefficient_α_eV_Å": 0.06, "conduction_spin_splitting_meV": 0, "conduction_spin_splitting_coefficient_α_eV_Å": 0.07}, "ground_state": {"method": "r²SCAN+rVV10", "program": "dft", "energy_above_hull_meV_per_atom": 3, "magnetic_order": "none"}, "notes_on_the_results": {"notes": ["Without the coupling, the valence edge at Γ has three levels within 76 meV. With it, the second pair of levels there lies 48 meV lower than the first, and the third 402 meV lower. That fits one threefold level which the crystal field has split, with a split-off energy of 372 meV, though the levels' orbitals weren't examined.", "Without the coupling, the conduction edge isn't a threefold level that lies clear of the other bands, so it gets no split-off energy.", "Spins at the valence edge: the band's two branches lie within 1 meV of each other. Near Γ they part by 2αk, with a linear coefficient α of 0.06 eV Å across [0 0 1] and next to nothing along it. The two branches carry next to no spin.", "Spins at the conduction edge: the band's two branches lie within 1 meV of each other. Near Γ they part by 2αk, with a linear coefficient α of 0.07 eV Å across [0 0 1] and next to nothing along it. The spins turn the opposite way to k as k goes round the point, in Dresselhaus's pattern. Their component along any one axis makes up at most 50% of their squared length, with each direction of k weighted by its splitting squared. Rashba's pattern makes up 0% of the spins' squared length, with the same weights."]}, "run_times": {"this_property": ["r²SCAN single point, 2 runs (7 atoms): 7 s (4×4×4 k-mesh) and 13 s (245 k-points) on 4 vCPUs (AMD EPYC).", "r²SCAN single point with band energies, 2 runs (7 atoms, 4×4×4 k-mesh): 8 s (bands at 3 k-points) and 13 s (bands at 49 k-points) on 4 vCPUs (AMD EPYC).", "r²SCAN+SOC single point with band energies (7 atoms, 4×4×4 k-mesh, with a search for the band edges over many further k-points): 20 s on 16 vCPUs (AMD EPYC).", "Together these used 8.1 vCPU-minutes."]}}